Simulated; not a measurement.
{"formula": "SrTeSe2", "space_group": "Pm", "property": "point defect", "of": {"defect": "Br on Se's site", "site": ["Se", "2c", 0.5133, 0.2546, 0.1405]}, "method": {"name": "HSE06 supercell at one k-point, with the atoms held where r²SCAN+rVV10 left them after a search in PBEsol, and corrected for its size", "program": "VASP 6.6.1, with our DFT code for the band gap and the permittivities, and pydefect 0.10.1 for the correction"}, "notes": ["Charges from +1 to −1 were calculated, in a supercell of 48 atoms whose images lie 11.5 Å apart. There, at one mean-value k-point, away from Γ, VASP relaxed eleven defect structures with PBEsol, and then, with r²SCAN+rVV10, the best at each charge that the defect held. A relaxation stops, often at its first step in the second functional, once it is predicted to gain under 4 meV more in the first or 8 meV in the second, and that gain is counted. One that runs out of steps may have up to 50 meV left. The size correction (after Kumagai and Oba) uses a static permittivity of 9 to 41 by axis. Of two sites it is on the one that is lowest at a charge of +1, by 0.08 eV in PBEsol. Its other charges were started only there, and on another site its levels may differ.", "Only the nearest neighbours are listed, so longer bonds may be left out.", "A shallow level's depth isn't the hybrid's own, since the model takes its mass and permittivity from the study in r²SCAN.", "The remaining notes are on the crystal's structure and ground state.", "Without spin–orbit coupling, a narrow gap in r²SCAN+rVV10 of a compound of Sb, Te, Hg or Tl can be too wide as well as too narrow.", "With spin–orbit coupling a gap in r²SCAN+rVV10 is usually too narrow, so it needn't be nearer the real one than the gap without."], "caution": "Some of these results are doubtful; see the notes after them.", "structure": {"cell": {"a": 4.434, "b": 7.746, "c": 7.077, "beta": 92.34}, "sites": [["Sr", "1a", 0, 0, 0], ["Sr", "1b", 0.0126, 0.5, 0.3013], ["Te", "1a", 0.2559, 0, 0.4734], ["Te", "1b", 0.3258, 0.5, 0.8731], ["Se", "2c", -0.0094, 0.25, 0.6492], ["Se", "2c", 0.5133, 0.2546, 0.1405]], "relaxed_in": "r²SCAN+rVV10", "starting_structure": "a calculated one from the Alexandria database"}, "values": {"host_band_gap_eV": 0.94, "stable_charges": [1, 0], "transition_levels": [{"charges": "+1/0", "above_valence_band_eV": 0.94, "below_conduction_band_eV": 0.0, "kind": "shallow donor"}]}, "ground_state": {"method": "r²SCAN+rVV10", "program": "our DFT code", "energy_above_hull_meV_per_atom": 56, "magnetic_order": "none"}, "notes_on_the_results": {"notes": ["VASP then ran HSE06 on two of the defect's structures and on the perfect cell, with the atoms held. Those are the states that were stable in r²SCAN or might become so, and the hybrid hasn't tested any other charge. The valence-band top is the perfect cell's highest level, moved by r²SCAN's step from its k-point to the true top, and the gap of 0.9 eV is HSE06's by our DFT code. These values leave out spin–orbit coupling, which narrows the ground state's gap by 0.12 eV.", "As the Fermi level rises through the gap, the defect's charge goes from +1 to 0. (+1/0) is shallow: no deeper state of its electron was found, and a hydrogen-like model with a calculated band mass of 0.28 free-electron masses binds it by under 0.01 eV. No negative state was found to be stable in the gap.", "Counting from the valence-band top, the study from r²SCAN+rVV10's energies, in the same gap, has (+1/0) shallow, under 0.01 eV from the conduction-band bottom by a hydrogen-like model.", "At a charge of +1, it has 4 Sr at 3.12 to 3.28 Å and 2 Te at 3.21 to 3.43 Å, where Se had 2 Te at 2.79 to 3.31 Å and 4 Sr at 3.10 to 3.17 Å.", "In HSE06 some of the charge is in a band at a charge of 0, so that state is left out.", "At a charge of −1 the extra electrons spread widely from each of the search's usual starting structures that settled in PBEsol, whose conduction band lies too low. So four distorted starting structures were relaxed again at a k-point where that band lies 0.35 eV higher. None gave a settled structure with those electrons localised in the gap. A DX centre isn't ruled out.", "These further numbers aren't settled. A state at a charge of 0 isn't counted, since some of the charge is in a band. If it is counted, then by HSE06's own states, at +1 and 0, (+1/0) lies 0.17 eV inside the conduction band. The energy of so spread an electron depends on the cell. At its one k-point, the perfect crystal's lowest empty level lies 0.30 eV above the conduction-band bottom, and the electron gains up to 0.09 eV by exchange with itself."], "on_the_method": {"known_error": "Twenty donors' levels were 0.13 eV from measured ones on average, but the eight deeper than 0.1 eV were 0.3 off and the worst 1.2."}}, "run_times": {"this_property": ["Our DFT code, r²SCAN single point, 2 runs (8 atoms): 14 s (45 k-points) and 21 s (168 k-points) on 4 vCPUs (AMD EPYC).", "Our DFT code, r²SCAN single point with band energies (8 atoms, 90 k-points, bands at 176 k-points): 17 s on 16 vCPUs (AMD EPYC).", "Our DFT code, r²SCAN single point with band energies, 2 runs (8 atoms, 90 k-points): 19 s (bands at 20 k-points) and 25 s (bands at 30 k-points) on 4 vCPUs (AMD EPYC).", "Our DFT code, HSE06 single point with band energies (8 atoms, 72 k-points, bands at 4 k-points): 2.3 min on 16 vCPUs (AMD EPYC).", "Our DFT code, r²SCAN single point with band energies (8 atoms, 84 k-points, bands at 4 k-points): 17 s on 4 vCPUs (Intel Xeon).", "Our DFT code, r²SCAN DFPT Γ-point phonons, permittivity and Born charges with their ground state (8 atoms, 90 k-points, 420-point k-mesh for the density and further k-points of its own for the field's response): 90 s on 16 vCPUs (AMD EPYC).", "pydefect, finite-size charge corrections, 11 runs: 2 to 3 s each on 4 vCPUs, summing to 25 s.", "Its runs, timed or not, include those on the perfect crystal, and the semilocal search for the defect's structures."]}}